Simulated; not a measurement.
{"formula": "LaCuTe2", "space_group": "P2_1/c", "property": "electric field gradients and quadrupole couplings", "method": {"name": "r²SCAN+rVV10", "program": "dft", "known_error": "In our tests on 74 crystals, 83 quadrupole couplings of various elements lay typically 10% from the measured ones, and within 25% four times in five, though small ones can be far off."}, "notes": ["The gradients are for atoms at rest. Vzz is the tensor's principal value of largest size. A coupling is the size of eQVzz/h, for the isotope's tabulated quadrupole moment Q (Stone, IAEA, INDC(NDS)-0833, 2021). A site's number counts its element's sites in the structure's order.", "Spin–orbit coupling is left out, which can move the gradients at and beside Te. In our tests it moved some heavy elements' by next to nothing, and Bi's in Bi₂Se₃ by over half.", "The remaining notes are on the crystal's structure and ground state.", "r²SCAN+rVV10 puts Cu's and Ag's filled d levels too high, so such a compound's gap is typically 0.6 to 1.1 eV too narrow, and can close.", "With spin–orbit coupling a gap in r²SCAN+rVV10 is usually too narrow, so it needn't be nearer the real one than the gap without."], "caution": "Some of these results are doubtful; see the notes after them.", "structure": {"cell": {"a": 7.117, "b": 7.858, "c": 8.67, "beta": 108.22}, "sites": [["La", "4e", 0.2224, 0.2056, 0.0545], ["Cu", "4e", 0.2535, 0.7469, 0.3244], ["Te", "4e", 0.0089, 0.004, 0.2811], ["Te", "4e", 0.4386, 0.6911, 0.6214]], "relaxed_in": "r²SCAN+rVV10", "starting_structure": "a calculated one from the Alexandria database"}, "values": {"sites": {"La": {"Vzz_1e21_V_per_m2": -5.91, "asymmetry": 0.63, "isotope": "139La", "quadrupole_coupling_size_MHz": 29.4, "highest_NQR_line_MHz": 6.04}, "Cu": {"Vzz_1e21_V_per_m2": 0.69, "asymmetry": 0.94, "Vzz_axis": "at 63° to its shortest bond (to Te)", "isotope": "63Cu", "quadrupole_coupling_size_MHz": 3.65, "highest_NQR_line_MHz": 2.08}, "Te1": {"Vzz_1e21_V_per_m2": 9.13, "asymmetry": 0.24}, "Te2": {"Vzz_1e21_V_per_m2": 10.9, "asymmetry": 0.97}}}, "ground_state": {"method": "r²SCAN+rVV10", "program": "dft", "energy_above_hull_meV_per_atom": 102, "magnetic_order": "none"}, "notes_on_the_results": {"notes": ["By Löwdin's projections, Cu's d orbitals hold 9.83 electrons, and dxy + dx²−y² − (dxz + dyz)/2 − dz² is +0.01, with z along the axis of Vzz. These counts move charge from anions to cations, so they compare only between sites with like neighbours, and to about 0.03 electron. A positive imbalance makes Vzz more positive, but uneven p orbitals, which aren't counted, often outweigh it.", "Where the asymmetry is near 1, Vzz's sign and axis say little.", "The remaining notes are on the crystal's structure and ground state.", "Another structure of this formula, one built by analogy with a form of LaCuSe₂, in space group P2_1/c too but with its atoms arranged differently, lies 56 meV per atom below the crystal."]}, "run_times": {"this_property": ["r²SCAN+rVV10 single point with electric field gradients (16 atoms, 90 k-points): 19 s on 16 vCPUs (AMD EPYC).", "r²SCAN+rVV10 single point (16 atoms, 90 k-points): 26 s on 16 vCPUs (AMD EPYC).", "Together these used 12 vCPU-minutes."]}}